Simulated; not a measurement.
{"formula": "CaFeZrNbO7", "space_group": "C2/c", "property": "magnetic ground state among collinear orders", "method": {"name": "r²SCAN+U (U = 2.5 eV on Fe)", "program": "dft", "known_error": "On oxides and halides with a U in our tests, it told rightly whether a magnet has a net moment or is an antiferromagnet in 158 of 184, missed measured ordered moments by 0.3 μB on average, and gave an order to 10 of 11 that really have none. Its competing phases and elements may have used any of our builds. Put on one zero, their energies agreed within 0.13 meV per atom in nine of ten, but about one magnetic run in fifty ended in another state."}, "notes": ["The moments are spins alone, and a site's is that within a sphere whose radius is about 0.4 of its atom's shortest bond.", "A label such as Fe1 counts that element's sites, in the structure's order.", "In our tests on oxides, the gap in r²SCAN with a U missed measured ones by 0.5 eV on average, and was about as often too wide as too narrow."], "caution": "Some of these results are doubtful; see the notes after them.", "values": {"magnetic_order": "antiferromagnetic", "kind_of_order_is_decided_in_this_method": true, "net_moment_μB_per_formula_unit": 0.0, "site_moments_μB": {"Fe1": [3.79, -3.79], "Fe2": [3.99, -3.99], "O3": [0.04, -0.04], "O2": [0.15, -0.15], "O4": [0.08, -0.08], "O1": [0.1, -0.1]}, "list_of_orders": [{"order": "spins opposed in none of the Fe1–Fe2 pairs at 3.05 Å, none at 4.37 Å and all of the Fe1–Fe1 pairs at 5.77 Å", "energy_meV_per_magnetic_atom": -8.2}, {"order": "the ground state's order (spins opposed in all of the Fe1–Fe2 pairs at 3.05 Å, all at 4.37 Å and none of the Fe1–Fe1 pairs at 5.77 Å)", "energy_meV_per_magnetic_atom": -8.1}, {"order": "spins opposed in all of the Fe1–Fe2 pairs at 3.05 Å, none at 4.37 Å and none of the Fe1–Fe1 pairs at 5.77 Å", "energy_meV_per_magnetic_atom": -7.8}, {"order": "parallel spins", "energy_meV_per_magnetic_atom": 0}]}, "structure": {"cell": {"a": 12.638, "b": 7.423, "c": 11.466, "beta": 100.64}, "sites": [["Ca", "8f", 0.1239, 0.1228, 0.0012], ["Fe", "4e", 0, 0.0451, 0.25], ["Fe", "4e", 0, 0.6331, 0.25], ["Zr", "8f", 0.1126, 0.3758, 0.473], ["Nb", "8f", 0.2461, 0.3671, 0.2453], ["O", "8f", 0.0027, 0.3786, 0.9227], ["O", "8f", 0.0294, 0.1378, 0.403], ["O", "8f", 0.103, 0.1567, 0.7817], ["O", "8f", 0.113, 0.4461, 0.2923], ["O", "8f", 0.1994, 0.1284, 0.2114], ["O", "8f", 0.2067, 0.422, 0.0712], ["O", "8f", 0.2077, 0.1811, 0.5848]], "relaxed_in": "r²SCAN+U (U = 2.5 eV on Fe)", "starting_structure": "a calculated one from the Materials Project"}, "ground_state": {"method": "r²SCAN+U", "program": "dft", "energy_above_hull_meV_per_atom": 12}, "notes_on_the_results": {"notes": ["By their coarse meshes of k-points, the list's energies can be several meV off.", "The crystal's relaxation began in space group P-1 with 44 atoms in the primitive cell, and ended within 0.03 Å of the higher symmetry of space group C2/c.", "Spins are opposed in all of the Fe1–Fe2 pairs at 3.06 Å and in all at 4.37 Å.", "This is the lowest state found from 21 collinear starts. The list's distances and energies, per Fe, are from rougher runs with fewer k-points, on the structure relaxed from parallel spins. With the two compared states relaxed and with the full k-points, this state lies 8.7 meV per Fe below parallel spins. The order that is lowest in the list has no final run to set against this one, so the pattern of the opposed spins is in doubt. The list leaves out further states, from −7.5 up."]}}